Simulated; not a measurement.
{"property": "core-level binding energies and their shifts (XPS)", "surface": "bare Ir(111)", "species": "What this step leaves on the surface.", "step": "Dissociative adsorption, on bare Ir(111): H₂O dissociates at a bond to H", "equation": "H₂O → OH* + H*", "notation": "A star marks what is bound to the surface.", "molecules": ["H₂O, water"], "series": ["Core levels after a step on several surfaces: H₂O dissociates at a bond to H, changing the surface", "Core levels after a step on bare Ir(111): HY dissociates at a bond to H, changing the molecule HY"], "slab": "The slab was cut from the bulk crystal, with 4 atomic layers. The lowest 2 are held at the bulk's places. Here its cell has 64 Ir, O and 2 H in all, on 1.02 nm², which makes 0.98 of the added species per nm².", "definition": "A binding energy is the energy that takes one electron out of that atom's core shell, with the other electrons relaxed and the nuclei held, as in the main line of an X-ray photoelectron spectrum (XPS). It counts from the Fermi level. For a shift from a gas, the clean face's work function is added. A shift is this line less the other, so that a positive one is a higher binding energy. Its initial-state part is the change in the depth of the shell's Kohn–Sham level without a hole, and its final-state part is the rest, which is negative where the hole is better screened. Satellites, multiplets and vibrations are left out.", "method": "Plane-wave PAW DFT in VASP 6.6.1, in r²SCAN, RPBE and PBEsol, all on that one structure, with a cutoff of 450 eV, real-space projectors, Gaussian smearing of 0.15 eV, a shifted 3×3 mesh, and the Coulomb kernel cut off across the vacuum. The PAW files are Ir, O and H. Each energy is the difference of two self-consistent total energies, with and without the hole (ΔSCF). The hole is spherical and has no spin, and the rest of the core is frozen. The runs have no spin. The electron goes to the Fermi level. Our own classical correction, for a charge and its mirror image with the calculated dipole, takes out the repulsion of the hole's periodic images. Charges are Bader's, from critic2, and count the hole's own. They're only a rough guide to a shift, since a hole makes its atom's basin swell, and the border between two atoms of one element moves easily. So a species' gain of Bader electrons overstates what the hole draws from the slab, most of all where its atom is bonded to the surface. A bond here is a distance within about 0.4 Å of the sum of two covalent radii.", "scale": "The calculation gives only differences, so each functional is made to match one measured line of each element, which no shift depends on: O 1s at 539.9 eV in H2O gas (as given by Ozaki et al., 2016); Ir 4f7/2 at 60.8 eV from the Fermi level in iridium (as given by the X-Ray Data Booklet).", "known_errors": "Our lab check was on faces of metals, clean and with atoms or small molecules. r²SCAN missed 19 measured shifts of the substrate's own top atoms by 0.07 eV on average, or 20% of their mean size (RPBE by 0.06 eV and PBEsol by 0.06 eV), and by 0.1 at most, and had the right sign in 15 of the 15 of 0.2 eV or more. It missed 34 binding energies by 0.20 eV on average, or 0.05% (RPBE by 0.26 eV and PBEsol by 0.27 eV), and by 0.7 at most. In a change of those from one species or surface to another it missed by 0.29 eV, or 23% of the changes' mean size. That met our own marks. On the molecules by which we chose the PAW files, r²SCAN's shifts differed on average from those of all-electron PySCF, whose whole core relaxes, by 0.03 eV for O (2%; 8 molecules; 0.05 eV in the final-state part alone). No all-electron calculation has tested the frozen core of Ir. In tests on Al, Cu or Ru, a line moved by 0.02 eV on average and 0.07 at most with the holes twice as far apart, at the same coverage (6 holes, in PBEsol); by 0.01 eV on average and 0.02 at most with a finer k-mesh (6 holes, in PBEsol); by 0.04 eV on average and 0.14 at most with a cutoff of 600 eV and exact projectors (6 holes, in r²SCAN). At the top of a tall species the holes' distance moved one by 0.11 eV. No thicker slab of a metal was tested. No shift of a surface species from a free molecule was checked against measurements, and such a one also has the error of the face's vacuum level. The lines are for this coverage, and include the field of the species in the other cells. In three PBEsol tests outside metals, a quarter of the coverage moved a line by 0.14 to 0.37 eV, or 14 to 27% of the species' change to the vacuum level. A line also depends on its structure: bonds 0.02 Å shorter moved one molecule's Hf 4f by 0.22 eV.", "substrate": {"about": "Its own lines are of a hole in a supercell of 64 atoms of the bulk crystal, at the slab's calculated lattice. The scales' crystals have lattices of their own, so even a pure metal's line can differ a little from the one that sets its scale.", "binding_energy_eV": {"Ir 4f7/2": {"r²SCAN": 60.81, "RPBE": 60.81, "PBEsol": 60.81}}, "clean_face's_work_function_eV": {"r²SCAN": 5.56, "RPBE": 5.35, "PBEsol": 5.64}, "work_function_with_the_species_in_r²SCAN_eV": 5.4}, "lines": [{"line": "O 1s", "atom": "O1", "which_is": "O in OH, bonded to H, and to 2 Ir of the surface", "atoms_like_it_with_itself": 1, "bond_lengths_ang": {"H": [0.97], "surface Ir": [2.14, 2.14]}, "height_over_the_clean_face's_outermost_heavy_atom_ang": 1.7, "binding_energy_eV": {"r²SCAN": 530.61, "RPBE": 530.71, "PBEsol": 530.82}, "shifts": [{"from": "free H2O's O bonded to 2 H", "eV": {"r²SCAN": -3.73, "RPBE": -3.84, "PBEsol": -3.44}, "initial-state_part_in_r²SCAN_eV": 1.93, "final-state_part_in_r²SCAN_eV": -5.66}], "in_r²SCAN": {"bader_charge_without_and_with_the_hole_e": [-1.08, -0.8], "species'_gain_of_bader_electrons_with_the_hole": 0.59, "correction_for_the_hole's_images_already_included_eV": -0.01}}, {"line": "Ir 4f7/2", "atom": "Ir2", "which_is": "surface Ir bonded to 9 Ir, and to O of the species", "atoms_like_it_with_itself": 2, "bond_lengths_ang": {"Ir": "2.68 to 2.78", "species O": [2.14]}, "height_over_the_clean_face's_outermost_heavy_atom_ang": 0.1, "binding_energy_eV": {"r²SCAN": 60.6, "RPBE": 60.59, "PBEsol": 60.61}, "shifts": [{"from": "the substrate's own line", "eV": {"r²SCAN": -0.21, "RPBE": -0.21, "PBEsol": -0.2}, "initial-state_part_in_r²SCAN_eV": -0.23, "final-state_part_in_r²SCAN_eV": 0.02}], "in_r²SCAN": {"bader_charge_without_and_with_the_hole_e": [0.15, -0.01], "correction_for_the_hole's_images_already_included_eV": 0.0}}, {"line": "Ir 4f7/2", "atom": "Ir3", "which_is": "surface Ir bonded to H and 9 Ir", "atoms_like_it_with_itself": 1, "bond_lengths_ang": {"H": [1.59], "Ir": "2.68 to 2.75"}, "height_over_the_clean_face's_outermost_heavy_atom_ang": 0.1, "binding_energy_eV": {"r²SCAN": 60.54, "RPBE": 60.54, "PBEsol": 60.53}, "shifts": [{"from": "the substrate's own line", "eV": {"r²SCAN": -0.26, "RPBE": -0.26, "PBEsol": -0.28}, "initial-state_part_in_r²SCAN_eV": -0.46, "final-state_part_in_r²SCAN_eV": 0.2}], "in_r²SCAN": {"bader_charge_without_and_with_the_hole_e": [-0.03, -0.21], "correction_for_the_hole's_images_already_included_eV": 0.0}}], "agreement_of_the_functionals": {"shifts_whose_sign_they_agree_on": 3, "shifts_whose_sign_they_disagree_on": 0, "their_mean_span": "0.14 eV, or 10% of the shifts' mean size"}, "clean_face's_top_atoms'_binding_energies_in_r²SCAN_eV": ["Ir bonded to 9 Ir, 0.0 Å deep: 60.34", "Ir bonded to 12 Ir, 2.2 Å deep: 60.96"], "structure": {"about": "In Å, with z along the outward normal. The atoms with lines are numbered, and the rest of the species and the slab's nearest atoms follow.", "cell_ang": [[10.844, 0.0, 0.0], [-5.422, 9.391, 0.0], [0.0, 0.0, 19.0]], "atoms": ["O1 0.00 0.00 0.00", "Ir2 -1.34 0.23 -1.65", "Ir3 0.00 2.63 -1.65", "H 0.00 0.86 0.46", "H 0.00 2.77 -0.07", "Ir 1.34 0.23 -1.65", "Ir -2.68 0.99 -3.85", "Ir -1.37 4.94 -1.72", "Ir 1.37 4.94 -1.71", "Ir 1.35 3.35 -3.88", "Ir -1.36 3.35 -3.88", "Ir 0.00 1.01 -3.88", "Ir -2.73 2.57 -1.71", "Ir -1.36 -1.34 -3.89", "Ir 2.73 2.57 -1.71", "Ir -4.07 0.21 -1.71", "Ir -2.72 -2.14 -1.71", "Ir 0.00 -2.20 -1.74"]}, "run_times": ["the ground state of a slab in VASP, in PBEsol and then RPBE and then r²SCAN (67 atoms): 1,483 s on 16 vCPUs (AMD EPYC).", "a core hole of a slab in VASP, in PBEsol and then RPBE and then r²SCAN, 3 runs (67 atoms): 2,275 to 2,503 s each on 16 vCPUs (AMD EPYC)."]}